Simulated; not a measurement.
{"formula": "Li4MnTiO6", "space_group": "C2", "property": "band gap and magnetic moments under pressure", "method": {"name": "r²SCAN+U (U = 1.7 eV on Mn and 1.4 eV on Ti), from cells of slightly less and more volume with the shape and atoms relaxed, at 0 K", "program": "dft", "known_error": "In our tests of r²SCAN on nine mostly stiff crystals without moments, the gap's dE/d ln V was on average 1.0 eV from the measured one and its dE/dP 7 meV per GPa, though a soft crystal's error per GPa can be many times that, and those tests say nothing of a magnet's slopes."}, "notes": ["The remaining notes are on the crystal's structure and ground state.", "In our tests on oxides, the gap in r²SCAN with a U missed measured ones by 0.5 eV on average, and was about as often too wide as too narrow.", "r²SCAN+U can choose the wrong magnetic order, or give one to a crystal that really has none."], "caution": "The crystal's structure or ground state is in some doubt; see the notes after the results.", "values": {"gap_slope_with_pressure_meV_per_GPa": 16.2, "gap_slope_with_log_volume_eV": -1.91, "least_direct_gap_slope_with_log_volume_eV": -2.14, "log_moment_slope_with_log_volume": 0.24, "hydrostatic_bulk_modulus_GPa": 118}, "structure": {"cell": {"a": 4.992, "b": 8.638, "c": 5.04, "beta": 109.43}, "sites": [["Li", "2a", 0, 0, 0], ["Li", "2a", 0, 0.321, 0], ["Li", "2a", 0, 0.6464, 0], ["Li", "2b", 0, 0.1584, 0.5], ["Mn", "2b", 0, 0.4907, 0.5], ["Ti", "2b", 0, 0.825, 0.5], ["O", "4c", 0.2193, 0.6544, 0.7297], ["O", "4c", 0.2405, 0.4815, 0.2749], ["O", "4c", 0.2483, 0.3387, 0.7261]], "relaxed_in": "r²SCAN+U (U = 1.7 eV on Mn and 1.4 eV on Ti)", "starting_structure": "a calculated one from the Open Quantum Materials Database"}, "ground_state": {"method": "r²SCAN+U", "program": "dft", "energy_above_hull_meV_per_atom": 6, "band_gap_eV": 2.89, "magnetic_order": "ferromagnetic", "kind_of_order_is_decided_in_this_method": false}, "notes_on_the_results": {"notes": ["With 2% less and more volume (steps of 0.02 in ln V), and the shape and atoms relaxed, in the same magnetic order, the pressure changes by +2.47 and −2.25 GPa, which is a bulk modulus of 118 GPa. Each 1% of volume changes a by 0.28%, b by 0.29% and c by 0.42%, and the angles too.", "The r²SCAN+U gap changes by +39 meV when squeezed and by −38 meV when stretched, so dE/d ln V is −1.91 eV and dE/dP is 16.2 meV per GPa.", "The least direct gap changes by +43 meV when squeezed and by −43 meV when stretched, so its dE/d ln V is −2.14 eV and its dE/dP is 18.1 meV per GPa.", "The integral of the spin density's size, which is 0.29 μB per atom, changes by −0.47% when squeezed and by +0.49% when stretched, so d ln m/d ln V is 0.24. The net moment doesn't change.", "The remaining notes are on the crystal's structure and ground state.", "The magnetic order is undecided, since the lowest states are too close to rank with confidence.", "The gap depends on the order: in r²SCAN+U and on the same k-points, another state, with opposed spins and no net moment, has a gap that is 0.23 eV wider."]}, "run_times": {"this_property": ["r²SCAN+U relaxation in a fixed cell, 7 runs (12 atoms, 448 k-points, spin-polarised): from 27 s (3 steps) to 59 s (6 steps) on 16 vCPUs (Intel Xeon), summing to 5.0 min.", "r²SCAN+U single point with band energies, 3 runs (12 atoms, 448 k-points, spin-polarised): from 16 s to 27 s (both of those: bands at 83 k-points) on 16 vCPUs (Intel Xeon), summing to 64 s.", "Together these used 97 vCPU-minutes."]}}